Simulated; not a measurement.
{"formula": "LaZnSbO", "space_group": "P4/nmm", "property": "point defect", "of": {"defect": "N on O's site"}, "method": {"name": "HSE06 supercell at one k-point, with the atoms held where r²SCAN left them after a search in PBEsol, and corrected for its size", "program": "VASP 6.6.1, with our DFT code for the band gap and the permittivities, and pydefect 0.10.1 for the correction"}, "notes": ["Charges from +1 to −1 were calculated, in a supercell of 48 atoms whose images lie 9.5 Å apart. There, at one mean-value k-point, away from Γ, VASP relaxed nine defect structures with PBEsol, and then, with r²SCAN, the best at each charge that the defect held. A relaxation stops, often at its first step in the second functional, once it is predicted to gain under 4 meV more in the first or 8 meV in the second, and that gain is counted. One that runs out of steps may have up to 50 meV left. The size correction (after Kumagai and Oba) uses a static permittivity of 24 to 26 by axis, from our DFT code's perturbation theory with r²SCAN. That functional gives this crystal a direct gap of only 0.20 eV, so the permittivity is a rough one, from a coarse k-mesh that avoids the points of high symmetry.", "Only the nearest neighbours are listed, so longer bonds may be left out.", "A shallow level's depth isn't the hybrid's own, since the model takes its mass and permittivity from the study in r²SCAN.", "The remaining notes are on the crystal's structure and ground state.", "With spin–orbit coupling a gap in r²SCAN is usually too narrow, so it needn't be nearer the real one than the gap without."], "caution": "Some of these results are doubtful; see the notes after them.", "structure": {"origin_choice": 2, "cell": {"a": 4.228, "c": 9.602}, "sites": [["La", "2c", 0.25, 0.25, 0.3796], ["Zn", "2a", 0.75, 0.25, 0], ["Sb", "2c", 0.25, 0.25, 0.8226], ["O", "2b", 0.75, 0.25, 0.5]], "relaxed_in": "r²SCAN", "starting_structure": "a calculated one from the Materials Project"}, "values": {"host_band_gap_eV": 0.58, "stable_charges": [0, -1], "transition_levels": [{"charges": "0/-1", "above_valence_band_eV": 0.01, "below_conduction_band_eV": 0.57, "kind": "shallow acceptor"}]}, "ground_state": {"method": "r²SCAN", "program": "our DFT code", "energy_above_hull_meV_per_atom": 0, "magnetic_order": "none"}, "notes_on_the_results": {"notes": ["VASP then ran HSE06 on two of the defect's structures and on the perfect cell, with the atoms held. Those are the states that were stable in r²SCAN or might become so, and the hybrid hasn't tested any other charge. The valence-band top is the perfect cell's highest level, moved by r²SCAN's step from its k-point to the true top, and the gap of 0.6 eV is HSE06's by our DFT code. Spin–orbit coupling is left out, and may narrow that gap by up to a few tenths of an eV.", "As the Fermi level rises through the gap, the defect's charge goes from 0 to −1. (0/−1) is shallow: no deeper state of its hole was found, and a hydrogen-like model with a calculated band mass of 0.55 free-electron masses binds it by roughly 0.012 eV. No positive state was found to be stable in the gap.", "Counting from the valence-band top, the study from r²SCAN's energies, in the same gap, has (0/−1) shallow, about 0.012 eV from the valence-band top by a hydrogen-like model.", "At a charge of −1, it has 4 La at 2.34 to 2.37 Å, where O had 4 La at 2.41 Å.", "In HSE06 some of the charge is in a band at a charge of 0, so that state is left out.", "These further numbers aren't settled. A state at a charge of 0 isn't counted, since some of the charge is in a band. If it is counted, then by HSE06's own states, at 0 and −1, (0/−1) lies 0.11 eV above the valence-band top. The energy of so spread a hole depends on the cell. At its one k-point, the perfect crystal's highest filled level lies 0.12 eV below the valence-band top, and the hole gains up to 0.13 eV by exchange with itself.", "The remaining notes are on the crystal's structure and ground state.", "In r²SCAN, a gap as narrow as this crystal's is often half the real one, or less."], "on_the_method": {"known_error": "Only two deep acceptors' levels were checked, which were 0.06 and 0.13 eV deeper than measured."}}, "run_times": {"this_property": ["Our DFT code, r²SCAN single point (8 atoms, 64 k-points): 8 s on 4 vCPUs (Intel Xeon).", "Our DFT code, HSE06 single point (8 atoms, 147 k-points): 2.0 min on 16 vCPUs (Intel Xeon).", "Our DFT code, HSE06 single point with band energies, 5 runs (8 atoms, 147 k-points): from 2.5 min (bands at 5 k-points) to 4.9 min (bands at 9 k-points) on 16 vCPUs (Intel Xeon), summing to 19 min.", "Our DFT code, r²SCAN single point with band energies (8 atoms, 147 k-points, bands at 4 k-points): 11 s on 4 vCPUs (Intel Xeon).", "Our DFT code, r²SCAN DFPT permittivity and Born charges with their ground state (8 atoms, 75 k-points): 5.6 min on 4 vCPUs (Intel Xeon).", "Our DFT code, r²SCAN DFPT Γ-point phonons with their ground state (8 atoms, 75 k-points): 6.2 min on 16 vCPUs (Intel Xeon).", "pydefect, finite-size charge corrections, 9 runs: 1 to 3 s each on 4 vCPUs (AMD EPYC), summing to 17 s.", "Its runs, timed or not, include those on the perfect crystal, and the semilocal search for the defect's structures."]}}